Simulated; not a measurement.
{"what": "The passage of one Nb atom through monolayer 1H-WS₂ with O in place of one S of the upper face.", "series": ["Metals through monolayer 1H-WS₂ with O in place of one S of the upper face (the metal changes)", "Nb through openings in monolayer 1H-WS₂ (the opening changes)", "Nb through sheets with O in place of one chalcogen of the upper face (the sheet changes)"], "method": "Plane-wave PAW DFT in our DFT code, with a smooth cutoff about 540 eV, Gaussian smearing of 0.01 eV, a dipole correction and a search for lower electronic states at each minimum and top. Structures, and every value that names no other method, are from r²SCAN+rVV10 on Γ alone, at its own lattice constant. The values of HSE06+rVV10, rev-vdW-DF2, RPBE are single points at those structures, and not their own minima or saddles. HSE06's rVV10 has our DFT code's own fitted damping. RPBE has no dispersion. Each value under energies includes the change that r²SCAN+rVV10 gave on a Γ-centred 3×3 k-mesh. The periodic cell is neutral, with one guest, and the sheet free-standing, with no substrate, metal film or field. Energies are static, with no zero-point or thermal terms, and with collinear spin and no spin–orbit coupling.", "search": "The learned potential PET-MAD-S 1.6 proposed the structures: it dropped the atom on up to ten spots of each face (or of one, where they're alike) and put it at 16 random places in the sheet, all within 2.4 Å of the defect's middle, and relaxed 7 ways through, of which 3 had their minima relaxed in DFT. The minima and tops given here were then relaxed in r²SCAN+rVV10, with every atom free and the cell fixed, the tops by a climbing elastic band. The atom was also dropped into the widest channel in r²SCAN+rVV10 itself. The path is the lowest over all those hops, which may be joined through copies by symmetry. Hops that looked far lower than the highest weren't climbed. No path was tried on which the atom stays behind in place of one of the sheet's, so a lower route may exist.", "lab_check": "The barriers are unchecked, as we found no measured one for a metal's passage through a known opening. Against related measurements, mostly on supported sheets or bulk crystals, r²SCAN+rVV10 missed two of our marks. Taking a top under the free atom's energy plus 0.3 eV as passable, it gave 4 of 5 reported outcomes (3 of them inferred with DFT's help), but not the only one that was blocked, Au at bilayer silica. For K on graphene it gave a binding 46% (0.46 eV) stronger, and a height just over 7% lower, than those on graphite, against marks of 25% and 7%. It met our marks on 6 bond lengths in graphene's holes (1.2% off on average; 4 are EXAFS fits of N-doped carbon powders) and on adatoms' sites and magnetism (5 of 6 right, but not Co's site).", "known_errors": "The search can miss a lower path or minimum. A second one, with other random starts and twice the effort, moved 5 of 58 random cases' barriers by over 0.1 eV: one down by 0.4 eV (53%), and four up by 8 to 14%. Another learned potential led DFT to a barrier over 0.1 eV lower in 2 of 27 (by 4 to 5%), and to such a deeper minimum in 1 of 28 (by 7% of its binding). Cells about twice as large moved 10 barriers by 0.05 eV on average (1.5% of their mean, but 45% of the smallest), and their binding energies by up to 7%, though the cases that depend most on the k-mesh weren't among them. In 4 cases VASP, on the same structures, differed by up to 0.02 eV in the barrier (at most 8%) and up to 0.13 eV in the binding energy (29% of that one).", "definitions": "A minimum counts if the guest has pulled none of the sheet's atoms from its place and lies within 3.2 Å of the defect's axis, or else only where no other was found. A landing is the lowest such one that an atom dropped from that side relaxed into, which can lie within the sheet, or at which the proposed paths stopped at over 2.1 Å from the middle on that side, if the way from there has the same top. A barrier is the path's top over that landing, so it leaves out the energy to get away again afterwards. The binding energy is the free atom's and the empty sheet's, less that of the deepest minimum that counts, which needn't lie on the path. A height is over the sheet's middle plane, as that lies about the atom. The solid metal is bcc Nb.", "empty_sheet": {"cell": "W27S53O1", "unstrained_lattice_constant_A": 3.17, "faces_are_alike": false, "widest_straight_channel_radius_to_the_nuclei_A": 1.78, "cell_moment_muB": {"r²SCAN+rVV10": 0.0, "HSE06+rVV10": 0.0, "rev-vdW-DF2": 0.0, "RPBE": 0.0}, "highest_filled_and_lowest_empty_level_from_the_upper_vacuum_eV": {"r²SCAN+rVV10": [-5.95, -4.04], "HSE06+rVV10": [-6.23, -3.89]}, "about": "This is the lowest form that was found from starts near the plain cut. One whose atoms have hopped to other sites could be lower.", "largest_move_as_the_opening_relaxed_A": 0.17}, "free_atom_moment_muB": {"r²SCAN+rVV10": 5.0, "HSE06+rVV10": 5.0, "rev-vdW-DF2": 5.0, "RPBE": 5.0}, "outcome": "A trap lies on the path, out of which the atom has to climb about 5.0 eV in r²SCAN+rVV10, more than the barrier from above. On the way from below the atom meets a trap, out of which it has to climb about 4.1 eV in r²SCAN+rVV10, more than the barrier from that side. In r²SCAN+rVV10 the cell's moment is 3 μB at the upper landing and 1 at the top, so the barrier assumes that the spin changes freely on the way.", "energies": {"barrier_from_above_eV": {"r²SCAN+rVV10": 3.1, "HSE06+rVV10": 2.97, "rev-vdW-DF2": 2.94, "RPBE": 3.14}, "barrier_from_below_eV": {"r²SCAN+rVV10": 2.65, "HSE06+rVV10": 2.41, "rev-vdW-DF2": 2.44, "RPBE": 2.88}, "binding_energy_eV": {"r²SCAN+rVV10": 2.52, "HSE06+rVV10": 2.66, "rev-vdW-DF2": 2.91, "RPBE": 1.86}, "top_over_the_free_atom_eV": {"r²SCAN+rVV10": 0.58, "HSE06+rVV10": 0.32, "rev-vdW-DF2": 0.03, "RPBE": 1.28}, "deepest_minimum_over_the_solid_metal_eV": {"r²SCAN+rVV10": 4.25}, "top_over_the_solid_metal_eV": {"r²SCAN+rVV10": 7.35}, "deepest_minimum_over_an_adatom_on_the_perfect_sheet_eV": {"r²SCAN+rVV10": -0.45, "HSE06+rVV10": -0.56, "rev-vdW-DF2": -0.5, "RPBE": -0.26}, "top_over_an_adatom_on_the_perfect_sheet_eV": {"r²SCAN+rVV10": 2.65, "HSE06+rVV10": 2.42, "rev-vdW-DF2": 2.44, "RPBE": 2.87}}, "agreement": {"barrier_from_above": "The 4 functionals span 0.20 eV (6% of r²SCAN+rVV10's value), and agree on the sign.", "binding_energy": "The 4 functionals span 1.05 eV (42% of r²SCAN+rVV10's value), and agree on the sign.", "top_over_the_free_atom": "The 4 functionals span 1.25 eV (216% of r²SCAN+rVV10's value), and agree on the sign."}, "landing_from_above": {"height_A": 2.23, "nearest_neighbours_A": {"O": [1.9], "S": [2.48, 2.48], "W": [2.62, 3.41, 3.41]}, "guest_hirshfeld_moment_muB": 1.67, "guest_bader_charge_e": 1.28, "sheet_bonds_opened": ["O–W from 2.06 to 3.13 Å"], "largest_move_of_a_sheet_atom_A": 0.75, "cell_moment_muB": {"r²SCAN+rVV10": 3.0, "HSE06+rVV10": 3.0, "rev-vdW-DF2": 3.0, "RPBE": 3.0}, "highest_filled_and_lowest_empty_level_from_the_upper_vacuum_eV": {"r²SCAN+rVV10": [-4.22, -3.91], "HSE06+rVV10": [-4.38, -3.7]}}, "landing_from_below": {"height_A": -3.02, "nearest_neighbours_A": {"S": [2.4, 2.4, 2.41], "W": [2.99]}, "guest_hirshfeld_moment_muB": 2.91, "guest_bader_charge_e": 0.99, "largest_move_of_a_sheet_atom_A": 0.16, "cell_moment_muB": {"r²SCAN+rVV10": 5.0, "HSE06+rVV10": 5.0, "rev-vdW-DF2": 5.0, "RPBE": 5.0}, "highest_filled_and_lowest_empty_level_from_the_upper_vacuum_eV": {"r²SCAN+rVV10": [-4.77, -4.08], "HSE06+rVV10": [-4.94, -3.93]}}, "top_of_the_path": {"height_A": -0.74, "nearest_neighbours_A": {"O": [2.02], "S": [2.3, 2.46, 2.69], "W": [2.53, 2.54, 2.97, 3.05]}, "guest_hirshfeld_moment_muB": 0.22, "guest_bader_charge_e": 1.42, "sheet_bonds_opened": ["S–W from 2.41 to 2.98 Å", "O–W from 2.06 to 3.46 Å", "S–W from 2.41 to 4.50 Å"], "sheet_bonds_made": ["S–W from 4.07 to 2.66 Å", "S–W from 4.02 to 2.55 Å"], "largest_move_of_a_sheet_atom_A": 1.48, "cell_moment_muB": {"r²SCAN+rVV10": 1.0, "HSE06+rVV10": 1.0, "rev-vdW-DF2": 1.0, "RPBE": 1.0}, "highest_filled_and_lowest_empty_level_from_the_upper_vacuum_eV": {"r²SCAN+rVV10": [-5.12, -4.7], "HSE06+rVV10": [-5.42, -4.62]}, "energy_of_bending_the_sheet_alone_eV": 8.58}, "lower_minimum_with_an_atom_of_the_sheet_out_of_its_place": {"under_the_deepest_that_counts_eV": 1.94, "height_A": 2.17, "from_the_axis_A": 0.66, "nearest_neighbours_A": {"O": [1.71], "S": [2.61, 2.61], "W": [2.76, 2.76, 3.19]}, "sheet_bonds_opened": ["O–W from 2.06 to 4.07 Å", "O–W from 2.06 to 4.07 Å", "O–W from 2.06 to 3.56 Å"]}, "path": {"about": "From above to below, in r²SCAN+rVV10, without the finer mesh. Energies count from the landing from above, and the images' include the smearing's entropy.", "steps": [{"minimum_eV": 0.0, "height_A": 2.23, "nearest_neighbours_A": {"O": [1.9], "S": [2.48, 2.48], "W": [2.62, 3.41, 3.41]}}, {"hop": "not climbed, as it looked far lower than the highest"}, {"minimum_eV": 0.32, "height_A": 2.45, "nearest_neighbours_A": {"O": [2.09], "S": [2.29, 2.63, 2.74], "W": [2.73, 3.44, 3.45]}}, {"hop": "not climbed, as it looked far lower than the highest"}, {"minimum_eV": -1.94, "height_A": 2.17, "nearest_neighbours_A": {"O": [1.71], "S": [2.61, 2.61], "W": [2.76, 2.76, 3.19]}}, {"hop": "climbed", "top_eV": 3.03, "images_height_A": [2.17, 1.94, 1.71, 0.87, -0.05, -0.74, -1.22, -1.57, -2.23], "images_eV": [-1.94, -0.72, 0.77, 2.55, 2.65, 3.03, 2.44, 1.04, -1.07], "images_cell_moment_muB": [1.0, 1.0, 1.0, 1.0, 1.0, 1.0, 1.0, 1.0, 1.0]}, {"minimum_eV": -1.07, "height_A": -2.23, "nearest_neighbours_A": {"S": [2.18, 2.57, 2.57], "W": [2.72, 2.72, 3.2]}}, {"hop": "not climbed, as it looked far lower than the highest"}, {"minimum_eV": 0.47, "height_A": -3.02, "nearest_neighbours_A": {"S": [2.4, 2.4, 2.41], "W": [2.99]}}], "crosses_this_far_from_the_axis_A": 1.5, "higher_paths_tops_eV": [3.24, 3.52]}, "structures": {"about": "Cartesian positions in Å, from r²SCAN+rVV10, of the guest and of 24 of the sheet's atoms about its way.", "cell": [[14.265, 8.236, 0.0], [-14.265, 8.236, 0.0], [0.0, 0.0, 17.0]], "empty": ["W 3.15 -1.82 -0.02", "W 1.52 0.88 -0.08", "S 3.10 0.01 1.53", "S 3.17 0.01 -1.59", "W -1.52 0.88 -0.08", "O 0.00 0.00 1.01", "S 0.00 0.00 -1.73", "W -3.16 3.64 0.00", "S -1.55 2.68 1.53", "S -1.60 2.74 -1.59", "W 0.00 3.64 -0.02", "S 1.55 2.68 1.53", "S 1.60 2.74 -1.59", "S 0.00 5.46 1.56", "W 3.16 3.64 0.00", "W -3.15 -1.82 -0.02", "S -1.54 -2.68 1.53", "S -1.57 -2.75 -1.59", "W 0.00 -1.76 -0.08", "S 1.54 -2.68 1.53", "S 1.57 -2.75 -1.59", "W -4.74 0.92 0.00", "S -3.10 0.01 1.53", "S -3.17 0.01 -1.59"], "landing_from_above": ["Nb -0.95 0.55 2.28", "W 3.19 -1.84 -0.01", "W 1.61 0.86 0.06", "S 3.24 -0.03 1.58", "S 3.16 0.01 -1.56", "W -1.81 1.05 -0.13", "O 0.53 -0.30 1.45", "S -0.07 0.04 -1.45", "W -3.17 3.71 -0.06", "S -1.61 2.83 1.59", "S -1.57 2.86 -1.64", "W 0.00 3.67 0.02", "S 1.56 2.70 1.61", "S 1.58 2.70 -1.51", "S -0.01 5.51 1.57", "W 3.16 3.64 0.04", "W -3.18 -1.83 0.02", "S -1.56 -2.70 1.61", "S -1.55 -2.72 -1.51", "W 0.06 -1.83 0.06", "S 1.64 -2.79 1.58", "S 1.57 -2.74 -1.56", "W -4.80 0.89 -0.06", "S -3.26 -0.02 1.59", "S -3.26 -0.07 -1.64"], "landing_from_below": ["Nb -1.65 0.95 -3.15", "W 3.15 -1.82 -0.02", "W 1.54 0.89 -0.09", "S 3.09 0.01 1.54", "S 3.19 0.01 -1.59", "W -1.52 0.88 -0.16", "O -0.01 0.01 0.94", "S 0.10 -0.06 -1.84", "W -3.18 3.65 -0.01", "S -1.55 2.65 1.47", "S -1.59 2.85 -1.67", "W 0.02 3.65 -0.04", "S 1.55 2.68 1.53", "S 1.62 2.75 -1.60", "S 0.00 5.45 1.57", "W 3.17 3.65 0.01", "W -3.15 -1.84 -0.04", "S -1.54 -2.68 1.53", "S -1.57 -2.77 -1.60", "W 0.00 -1.77 -0.09", "S 1.54 -2.68 1.54", "S 1.59 -2.77 -1.59", "W -4.76 0.93 -0.01", "S -3.07 0.02 1.47", "S -3.27 -0.04 -1.67"], "top_of_the_path": ["Nb -0.52 1.05 -0.94", "W 3.26 -1.86 -0.06", "W 1.87 0.76 -0.15", "S 3.25 -0.09 1.58", "S 3.42 -0.08 -1.68", "W -2.81 1.60 0.00", "O 0.19 -0.02 0.62", "S 0.37 -0.49 -2.40", "W -3.14 4.07 0.10", "S -1.55 2.88 1.57", "S -1.64 3.14 -1.62", "W 0.04 3.81 -0.02", "S 1.57 2.59 1.46", "S 1.52 2.66 -1.66", "S 0.03 5.54 1.64", "W 3.14 3.59 -0.03", "W -3.18 -1.89 -0.07", "S -1.48 -2.61 1.43", "S -1.60 -2.80 -1.67", "W 0.10 -1.86 -0.28", "S 1.57 -2.66 1.46", "S 1.73 -2.89 -1.65", "W -5.09 0.63 0.03", "S -3.29 -0.10 1.55", "S -3.37 -0.08 -1.65"]}, "run_times": ["relaxation with r²SCAN+rVV10 in our DFT code (3 atoms): 5 s on 8 vCPUs (AMD EPYC).", "starting structures, relaxed by the learned potential PET-MAD-S 1.6 (81 atoms): 51 s on 4 vCPUs (AMD EPYC).", "r²SCAN+rVV10 relaxations in our DFT code, with searches for lower electronic states, 23 runs (81 to 82 atoms): 87 to 3,061 s each on 16 vCPUs (AMD EPYC, Intel Xeon).", "a search for resting places and paths, by the learned potential PET-MAD-S 1.6 (82 atoms): 1,818 s on 8 vCPUs (Intel Xeon).", "r²SCAN+rVV10 climbing elastic band in our DFT code, with a search for lower electronic states at its top, 5 runs (82 atoms): 785 to 7,582 s each on 16 vCPUs (AMD EPYC, Intel Xeon).", "single points in our DFT code, with searches for lower electronic states, by r²SCAN+rVV10, rev-vdW-DF2, RPBE, 5 runs (1 to 82 atoms): 75 to 2,681 s each on 16 vCPUs (AMD EPYC, Intel Xeon).", "HSE06+rVV10 single point in our DFT code, started from r²SCAN+rVV10's, with searches for lower electronic states, 4 runs (1 to 82 atoms): 41 to 65 s each on one H100.", "single points in our DFT code, with searches for lower electronic states, by r²SCAN+rVV10 (81 atoms): 199 s on 16 vCPUs (AMD EPYC).", "HSE06+rVV10 single point in our DFT code, started from r²SCAN+rVV10's, with searches for lower electronic states (81 atoms): 33 s on one H200.", "r²SCAN+rVV10 relaxation of the solid metal in our DFT code (1 atoms): 9 s on 8 vCPUs (AMD EPYC)."]}